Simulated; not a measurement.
{"what": "The passage of one Mo atom through monolayer 1T-PtSe₂ with one Pt vacancy.", "series": ["Metals through monolayer 1T-PtSe₂ with one Pt vacancy (the metal changes)", "Mo through openings in monolayer 1T-PtSe₂ (the opening changes)", "Mo through sheets with one metal vacancy (the sheet changes)"], "method": "Plane-wave PAW DFT in our DFT code, with a smooth cutoff about 570 eV, Gaussian smearing of 0.01 eV, a dipole correction and a search for lower electronic states at each minimum and top. Structures, and every value that names no other method, are from r²SCAN+rVV10 on Γ alone, at its own lattice constant. The values of HSE06+rVV10, rev-vdW-DF2, RPBE are single points at those structures, and not their own minima or saddles. HSE06's rVV10 has our DFT code's own fitted damping. RPBE has no dispersion. Each value under energies includes the change that r²SCAN+rVV10 gave on a Γ-centred 3×3 k-mesh. The periodic cell is neutral, with one guest, and the sheet free-standing, with no substrate, metal film or field. Energies are static, with no zero-point or thermal terms, and with collinear spin and no spin–orbit coupling.", "search": "The learned potential PET-MAD-S 1.6 proposed the structures: it dropped the atom on up to ten spots of each face (or of one, where they're alike) and put it at 16 random places in the sheet, all within 2.7 Å of the defect's middle, and relaxed 5 ways through, of which 2 had their minima relaxed in DFT. The minima and tops given here were then relaxed in r²SCAN+rVV10, with every atom free and the cell fixed, the tops by a climbing elastic band. The atom was also dropped into the widest channel, and straight over the potential's best landing, in r²SCAN+rVV10 itself. The path is the lowest over all those hops, which may be joined through copies by symmetry. Hops that looked far lower than the highest weren't climbed. No path was tried on which the atom stays behind in place of one of the sheet's, so a lower route may exist. In the empty opening one Se has moved into the Pt site. If no minimum had that Se back and the guest on that site, one was started so.", "lab_check": "The barriers are unchecked, as we found no measured one for a metal's passage through a known opening. Against related measurements, mostly on supported sheets or bulk crystals, r²SCAN+rVV10 missed two of our marks. Taking a top under the free atom's energy plus 0.3 eV as passable, it gave 4 of 5 reported outcomes (3 of them inferred with DFT's help), but not the only one that was blocked, Au at bilayer silica. For K on graphene it gave a binding 46% (0.46 eV) stronger, and a height just over 7% lower, than those on graphite, against marks of 25% and 7%. It met our marks on 6 bond lengths in graphene's holes (1.2% off on average; 4 are EXAFS fits of N-doped carbon powders) and on adatoms' sites and magnetism (5 of 6 right, but not Co's site).", "known_errors": "The search can miss a lower path or minimum. A second one, with other random starts and twice the effort, moved 5 of 58 random cases' barriers by over 0.1 eV: one down by 0.4 eV (53%), and four up by 8 to 14%. Another learned potential led DFT to a barrier over 0.1 eV lower in 2 of 27 (by 4 to 5%), and to such a deeper minimum in 1 of 28 (by 7% of its binding). Cells about twice as large moved 10 barriers by 0.05 eV on average (1.5% of their mean, but 45% of the smallest), and their binding energies by up to 7%, though the cases that depend most on the k-mesh weren't among them. In 4 cases VASP, on the same structures, differed by up to 0.02 eV in the barrier (at most 8%) and up to 0.13 eV in the binding energy (29% of that one).", "definitions": "A minimum counts if the guest has pulled none of the sheet's atoms from its place and lies within 3.5 Å of the defect's axis, or else only where no other was found. A landing is the lowest such one that an atom dropped from that side relaxed into, which can lie within the sheet, or at which the proposed paths stopped at over 1.8 Å from the middle on that side, if the way from there has the same top. A barrier is the path's top over that landing, so it leaves out the energy to get away again afterwards. The binding energy is the free atom's and the empty sheet's, less that of the deepest minimum that counts, which needn't lie on the path. A height is over the sheet's middle plane, as that lies about the atom. The solid metal is bcc Mo. Here the atoms also count as in their places if all are within 1 Å of their sites in the perfect lattice, though moves and changed bonds count from the rebuilt empty opening.", "doubts": ["Some of these results are doubtful; see the notes after them."], "empty_sheet": {"cell": "Se32Pt15", "unstrained_lattice_constant_A": 3.684, "faces_are_alike": false, "widest_straight_channel_radius_to_the_nuclei_A": 1.81, "cell_moment_muB": {"r²SCAN+rVV10": 0.0, "HSE06+rVV10": 0.0, "rev-vdW-DF2": 0.0, "RPBE": 0.0}, "highest_filled_and_lowest_empty_level_from_the_upper_vacuum_eV": {"r²SCAN+rVV10": [-5.44, -4.6], "HSE06+rVV10": [-5.63, -4.49]}, "about": "This is the lowest form that was found from starts near the plain cut. One whose atoms have hopped to other sites could be lower.", "largest_move_as_the_opening_relaxed_A": 2.25, "rebuilt": "Its lowest form that was found, which is used here, has moved one Se from a height of -1.3 to -0.2 Å."}, "free_atom_moment_muB": {"r²SCAN+rVV10": 6.0, "HSE06+rVV10": 6.0, "rev-vdW-DF2": 6.0, "RPBE": 6.0}, "outcome": "A trap lies on the path, out of which the atom has to climb about 2.5 eV in r²SCAN+rVV10, more than the barrier from above. On the way from below the atom meets a trap, out of which it has to climb about 5.7 eV in r²SCAN+rVV10, more than the barrier from that side.", "energies": {"barrier_from_above_eV": {"r²SCAN+rVV10": 0.29, "HSE06+rVV10": 0.44, "rev-vdW-DF2": 0.15, "RPBE": 0.19}, "binding_energy_eV": {"r²SCAN+rVV10": 8.87, "HSE06+rVV10": 9.06, "rev-vdW-DF2": 8.79, "RPBE": 7.78}, "top_over_the_free_atom_eV": {"r²SCAN+rVV10": -2.86, "HSE06+rVV10": -2.79, "rev-vdW-DF2": -3.29, "RPBE": -2.44}, "top_over_the_deepest_minimum_eV": {"r²SCAN+rVV10": 6.0, "HSE06+rVV10": 6.27, "rev-vdW-DF2": 5.5, "RPBE": 5.34}, "deepest_minimum_over_the_solid_metal_eV": {"r²SCAN+rVV10": -2.87}, "top_over_the_solid_metal_eV": {"r²SCAN+rVV10": 3.13}}, "landing_from_above": {"height_A": 2.47, "nearest_neighbours_A": {"Se": [2.42, 2.49, 2.63], "Pt": [2.69]}, "guest_hirshfeld_moment_muB": 2.99, "guest_bader_charge_e": 0.93, "sheet_bonds_opened": ["Se–Se from 2.61 to 3.39 Å", "Pt–Se from 2.55 to 3.42 Å"], "largest_move_of_a_sheet_atom_A": 0.64, "cell_moment_muB": {"r²SCAN+rVV10": 4.0, "HSE06+rVV10": 4.0, "rev-vdW-DF2": 4.0, "RPBE": 4.0}, "highest_filled_and_lowest_empty_level_from_the_upper_vacuum_eV": {"r²SCAN+rVV10": [-4.94, -4.46], "HSE06+rVV10": [-5.19, -4.44]}}, "landing_from_below": {"height_A": -0.0, "nearest_neighbours_A": {"Se": [2.59, 2.59, 2.59, 2.59, 2.6, 2.61]}, "guest_hirshfeld_moment_muB": 1.7, "guest_bader_charge_e": 1.4, "sheet_bonds_opened": ["Se–Se from 2.60 to 3.54 Å", "Se–Se from 2.61 to 5.21 Å", "Se–Se from 2.68 to 3.80 Å", "Se–Se from 2.68 to 3.80 Å", "Se–Se from 2.60 to 3.54 Å"], "sheet_bonds_made": ["Pt–Se from 3.55 to 2.52 Å", "Pt–Se from 3.55 to 2.52 Å"], "largest_move_of_a_sheet_atom_A": 2.35, "cell_moment_muB": {"r²SCAN+rVV10": 2.0, "HSE06+rVV10": 2.0, "rev-vdW-DF2": 2.0, "RPBE": 2.0}, "highest_filled_and_lowest_empty_level_from_the_upper_vacuum_eV": {"r²SCAN+rVV10": [-5.74, -5.36], "HSE06+rVV10": [-6.02, -5.16]}}, "deepest_minimum": {"height_A": 0.0, "nearest_neighbours_A": {"Se": [2.49, 2.49, 2.62, 2.62, 2.69, 2.7]}, "guest_hirshfeld_moment_muB": 1.69, "guest_bader_charge_e": 1.31, "sheet_bonds_opened": ["Se–Se from 2.60 to 3.32 Å", "Se–Se from 2.61 to 5.15 Å", "Se–Se from 2.68 to 3.68 Å", "Se–Se from 2.68 to 3.72 Å", "Se–Se from 2.60 to 3.47 Å"], "sheet_bonds_made": ["Pt–Se from 3.55 to 2.50 Å", "Pt–Se from 3.55 to 2.51 Å"], "largest_move_of_a_sheet_atom_A": 2.18, "cell_moment_muB": {"r²SCAN+rVV10": 2.0, "HSE06+rVV10": 2.0, "rev-vdW-DF2": 2.0, "RPBE": 2.0}, "highest_filled_and_lowest_empty_level_from_the_upper_vacuum_eV": {"r²SCAN+rVV10": [-5.5, -4.65], "HSE06+rVV10": [-5.91, -4.45]}}, "top_of_the_path": {"height_A": 2.29, "nearest_neighbours_A": {"Se": [2.41, 2.44, 2.57], "Pt": [2.6]}, "guest_hirshfeld_moment_muB": 2.66, "guest_bader_charge_e": 0.98, "sheet_bonds_opened": ["Se–Se from 2.61 to 3.20 Å", "Pt–Se from 2.55 to 3.49 Å", "Pt–Se from 2.46 to 3.12 Å"], "largest_move_of_a_sheet_atom_A": 0.56, "cell_moment_muB": {"r²SCAN+rVV10": 4.0, "HSE06+rVV10": 4.0, "rev-vdW-DF2": 4.0, "RPBE": 4.0}, "highest_filled_and_lowest_empty_level_from_the_upper_vacuum_eV": {"r²SCAN+rVV10": [-4.83, -4.59], "HSE06+rVV10": [-5.07, -4.6]}, "energy_of_bending_the_sheet_alone_eV": 2.13}, "path": {"about": "From above to below, in r²SCAN+rVV10, without the finer mesh. Energies count from the landing from above, and the images' include the smearing's entropy.", "steps": [{"minimum_eV": 0.0, "height_A": 2.47, "nearest_neighbours_A": {"Se": [2.42, 2.49, 2.63], "Pt": [2.69]}}, {"hop": "climbed", "top_eV": 0.32, "images_height_A": [2.47, 2.29, 1.97, 1.63, 1.08, 0.82, 0.61], "images_eV": [0.0, 0.32, 0.13, -0.36, -1.56, -2.03, -2.23], "images_cell_moment_muB": [4.0, 4.0, 4.0, 2.0, 2.0, 2.0, 2.0]}, {"minimum_eV": -2.23, "height_A": 0.61, "nearest_neighbours_A": {"Se": [2.44, 2.48, 2.59, 2.62, 2.65], "Pt": [2.6]}}, {"hop": "not climbed, as it looked far lower than the highest"}, {"minimum_eV": -1.24, "height_A": 0.6, "nearest_neighbours_A": {"Pt": [2.37], "Se": [2.38, 2.41, 2.42]}}, {"hop": "climbed", "top_eV": 0.23, "images_height_A": [0.6, 0.03, 0.07, -0.48, -0.48, 0.02, 0.03, 0.09, 0.07], "images_eV": [-1.24, -0.69, -0.54, 0.23, -0.01, -0.54, -1.33, -1.72, -2.77], "images_cell_moment_muB": [2.0, 2.0, 2.0, 2.0, 0.0, 0.0, 0.0, 0.0, 2.0]}, {"minimum_eV": -2.77, "height_A": 0.07, "nearest_neighbours_A": {"Se": [2.5, 2.5, 2.58, 2.61, 2.63]}}, {"hop": "climbed", "top_eV": -0.31, "images_height_A": [0.07, -0.26, -0.86, -1.86, -1.98, -2.11, -1.09, -0.24, -0.0], "images_eV": [-2.77, -2.06, -1.07, -0.31, -0.58, -1.2, -3.02, -5.23, -5.11], "images_cell_moment_muB": [2.0, 2.0, 2.0, 2.0, 2.0, 2.0, 2.0, 2.0, 2.0], "its_dips_relaxed": [{"minimum_eV": -5.39, "height_A": 0.0, "nearest_neighbours_A": {"Se": [2.49, 2.49, 2.62, 2.62, 2.69, 2.7]}}]}, {"minimum_eV": -5.11, "height_A": -0.0, "nearest_neighbours_A": {"Se": [2.59, 2.59, 2.59, 2.59, 2.6, 2.61]}}], "crosses_this_far_from_the_axis_A": 1.7}, "structures": {"about": "Cartesian positions in Å, from r²SCAN+rVV10, of the guest and of 24 of the sheet's atoms about its way.", "cell": [[14.737, 0.0, 0.0], [-7.368, 12.763, 0.0], [0.0, 0.0, 17.0]], "empty": ["Se 1.89 -1.15 1.36", "Se 0.00 -0.21 -0.15", "Pt -1.84 3.14 -0.05", "Se 0.00 2.02 1.21", "Se -1.96 1.08 -1.46", "Pt 1.82 -3.24 0.06", "Se 3.75 -4.32 1.33", "Se 1.82 -5.30 -1.30", "Pt 3.67 -0.04 -0.03", "Se 3.62 -2.17 -1.35", "Se 1.96 1.08 -1.46", "Se -5.50 -1.11 1.29", "Pt -3.68 -6.42 -0.02", "Pt -5.50 -3.23 -0.05", "Se -3.75 -4.32 1.33", "Pt -3.67 -0.04 -0.03", "Se -1.89 -1.15 1.36", "Se -3.62 -2.17 -1.35", "Se -3.67 2.09 1.30", "Se -5.51 1.01 -1.34", "Pt 0.00 -6.42 0.01", "Pt -1.82 -3.24 0.06", "Se 0.00 -4.28 1.34", "Se -1.82 -5.30 -1.30"], "landing_from_above": ["Mo -2.16 -3.43 2.47", "Se 1.95 -1.16 1.25", "Se 0.08 -0.32 -0.52", "Pt -1.83 3.15 -0.01", "Se 0.02 2.42 1.49", "Se -1.90 1.06 -1.40", "Pt 1.93 -3.24 -0.02", "Se 3.75 -4.32 1.27", "Se 1.80 -5.33 -1.38", "Pt 3.69 -0.03 -0.12", "Se 3.67 -2.16 -1.45", "Se 1.86 1.08 -1.45", "Se -5.51 -1.09 1.33", "Pt -3.71 -6.42 0.07", "Pt -5.54 -3.24 0.06", "Se -4.18 -4.55 1.75", "Pt -3.65 -0.07 0.03", "Se -1.85 -1.20 1.41", "Se -3.65 -2.21 -1.29", "Se -3.67 2.09 1.32", "Se -5.45 1.00 -1.33", "Pt -0.01 -6.43 -0.01", "Pt -1.70 -3.17 -0.17", "Se 0.03 -4.24 1.26", "Se -1.86 -5.32 -1.31"], "landing_from_below": ["Mo 0.00 0.00 0.00", "Se 1.86 -1.11 1.42", "Se 0.00 -2.20 -1.40", "Pt -1.84 3.20 0.00", "Se 0.00 2.20 1.40", "Se -1.86 1.11 -1.42", "Pt 1.84 -3.20 0.00", "Se 3.68 -4.26 1.33", "Se 1.84 -5.32 -1.33", "Pt 3.65 0.00 0.00", "Se 3.67 -2.13 -1.32", "Se 1.86 1.11 -1.41", "Se -5.50 -1.05 1.32", "Pt -3.68 -6.38 0.00", "Pt -5.52 -3.18 0.00", "Se -3.68 -4.26 1.33", "Pt -3.65 0.00 0.00", "Se -1.86 -1.11 1.42", "Se -3.67 -2.13 -1.32", "Se -3.67 2.13 1.32", "Se -5.50 1.05 -1.32", "Pt 0.00 -6.39 -0.01", "Pt -1.84 -3.20 0.00", "Se 0.00 -4.27 1.32", "Se -1.84 -5.32 -1.33"], "deepest_minimum": ["Mo -0.17 0.29 0.01", "Se 1.79 -1.03 1.30", "Se 0.00 -2.06 -1.30", "Pt -1.77 3.07 0.00", "Se 0.11 2.24 1.53", "Se -1.99 1.03 -1.52", "Pt 1.83 -3.17 0.00", "Se 3.68 -4.28 1.32", "Se 1.87 -5.32 -1.32", "Pt 3.65 0.02 -0.01", "Se 3.67 -2.12 -1.33", "Se 1.87 1.15 -1.38", "Se -5.55 -1.07 1.32", "Pt -3.67 -6.36 0.00", "Pt -5.54 -3.20 0.00", "Se -3.68 -4.24 1.33", "Pt -3.74 -0.02 -0.03", "Se -1.94 -1.05 1.39", "Se -3.70 -2.15 -1.33", "Se -3.68 2.08 1.32", "Se -5.57 1.06 -1.35", "Pt 0.01 -6.37 0.00", "Pt -1.84 -3.16 0.01", "Se 0.00 -4.24 1.33", "Se -1.82 -5.29 -1.32"], "top_of_the_path": ["Mo -2.09 -3.22 2.23", "Se 1.95 -1.20 1.34", "Se 0.00 -0.32 -0.24", "Pt -1.83 3.17 0.00", "Se 0.02 2.39 1.47", "Se -1.89 1.05 -1.35", "Pt 1.92 -3.24 -0.01", "Se 3.77 -4.34 1.29", "Se 1.82 -5.31 -1.41", "Pt 3.67 -0.05 -0.07", "Se 3.65 -2.17 -1.41", "Se 1.81 1.00 -1.38", "Se -5.51 -1.09 1.32", "Pt -3.70 -6.42 0.04", "Pt -5.49 -3.24 0.05", "Se -4.09 -4.53 1.73", "Pt -3.66 -0.04 0.03", "Se -1.95 -0.86 1.74", "Se -3.61 -2.18 -1.30", "Se -3.70 2.13 1.32", "Se -5.45 0.98 -1.35", "Pt -0.01 -6.45 -0.10", "Pt -1.62 -3.17 -0.33", "Se 0.01 -4.28 1.19", "Se -1.87 -5.35 -1.38"]}, "notes_on_the_results": {"doubts": ["The finer k-mesh moved r²SCAN+rVV10's binding energy from 8.49 to 8.87 eV, so it probably depends on the cell's size too."]}, "run_times": ["relaxation with r²SCAN+rVV10 in our DFT code (3 atoms): 9 s on 8 vCPUs (AMD EPYC).", "starting structures, relaxed by the learned potential PET-MAD-S 1.6 (47 atoms): 36 s on 4 vCPUs (AMD EPYC).", "r²SCAN+rVV10 relaxations in our DFT code, with searches for lower electronic states, 39 runs (47 to 48 atoms): 65 to 1,147 s each on 16 vCPUs (AMD EPYC, AMD EPYC 9755, Intel Xeon).", "a search for resting places and paths, by the learned potential PET-MAD-S 1.6 (48 atoms): 1,081 s on 8 vCPUs (AMD EPYC).", "r²SCAN+rVV10 climbing elastic band in our DFT code, with a search for lower electronic states at its top, 4 runs (48 atoms): 1,804 to 4,839 s each on 16 vCPUs (AMD EPYC, Intel Xeon).", "single points in our DFT code, with searches for lower electronic states, by r²SCAN+rVV10, rev-vdW-DF2, RPBE, 6 runs (1 to 48 atoms): 42 to 1,652 s each on 16 vCPUs (AMD EPYC, AMD EPYC 9755, Intel Xeon).", "HSE06+rVV10 single point in our DFT code, started from r²SCAN+rVV10's, with searches for lower electronic states, 4 runs (1 to 48 atoms): 19 to 75 s each on one H200.", "HSE06+rVV10 single point in our DFT code, started from r²SCAN+rVV10's, with searches for lower electronic states, 2 runs (48 atoms): 36 to 67 s each on one H100.", "single points in our DFT code, with searches for lower electronic states, by r²SCAN+rVV10 (47 atoms): 207 s on 16 vCPUs (AMD EPYC).", "r²SCAN+rVV10 relaxation of the solid metal in our DFT code (1 atoms): 11 s on 8 vCPUs (AMD EPYC)."]}